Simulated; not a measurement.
{"formula": "C16H10Br2O3", "space_group": "P-1", "property": "refractive index and optical absorption", "method": {"name": "r²SCAN+rVV10 by independent particles, moved to HSE06's gap, without excitons, local fields, phonons or spin–orbit coupling", "program": "dft", "known_error": "In our tests on three crystals of molecules or rare-gas atoms the refractive index was 6 to 9% too high, partly because their relaxed cells are denser than the measured ones."}, "notes": ["Local fields, which are strong in a molecule or a molecular ion, would lower the index most along its bonds, and can halve the birefringence, though they hardly changed a carbonate's.", "The onsets rest on HSE06's gap, which is too narrow in such crystals, and leave out excitons, which lower a real edge and so take back much of that error, or reverse it. In our two tests, that gap lay 0.3 and 0.4 eV above the measured edge of absorption.", "Coordinates of k are in the reciprocal axes of the conventional cell.", "The remaining notes are on the crystal's structure and ground state.", "In a crystal of molecules, the gap in r²SCAN+rVV10 was typically 35 to 45% narrower than by G₀W₀ in our tests."], "values": {"refractive_index_at_long_wavelengths": 1.86, "electronic_permittivity": 3.47, "refractive_index_at_589_nm": 1.96, "refractive_index_at_589_nm_by_polarisation": {"at 25° from c": 1.75, "at 44° from a": 1.83, "at 47° from b": 2.26}, "birefringence_at_long_wavelengths": 0.378, "birefringence_at_589_nm": 0.505, "abbe_number": 10, "onset_of_direct_absorption_at_1_per_μm_eV": 3.42, "onset_above_band_gap_eV": 0.02, "onset_of_direct_absorption_at_10_per_μm_eV": 3.42, "direct_absorption_at_589_nm_per_μm": 0, "efficiency_of_an_ideal_solar_cell_0.5_μm_thick_by_direct_absorption_percent": 1.6}, "structure": {"cell": {"a": 8.013, "b": 8.916, "c": 11.33, "alpha": 76.31, "beta": 75.23, "gamma": 71.15}, "sites": [["C", "2i", 0.0473, 0.1793, 0.0189], ["C", "2i", 0.0235, 0.6396, 0.8369], ["C", "2i", 0.0877, 0.2248, 0.1152], ["C", "2i", 0.0749, 0.273, 0.6176], ["C", "2i", 0.1032, 0.7278, 0.0314], ["C", "2i", 0.1757, 0.0046, 0.5582], ["C", "2i", 0.1857, 0.1629, 0.5309], ["C", "2i", 0.1775, 0.5469, 0.8846], ["C", "2i", 0.2137, 0.5913, 0.9843], ["C", "2i", 0.2839, 0.8976, 0.4802], ["C", "2i", 0.3006, 0.215, 0.4253], ["C", "2i", 0.2938, 0.4124, 0.8259], ["C", "2i", 0.4051, 0.1073, 0.3473], ["C", "2i", 0.399, 0.9475, 0.3737], ["C", "2i", 0.4267, 0.8026, 0.2199], ["C", "2i", 0.4578, 0.3235, 0.8476], ["H", "2i", 0.0207, 0.7772, 0.3071], ["H", "2i", -0.0062, 0.6035, 0.7613], ["H", "2i", 0.0856, 0.9657, 0.6406], ["H", "2i", 0.134, 0.0724, 0.9822], ["H", "2i", 0.1348, 0.763, 0.1065], ["H", "2i", 0.2055, 0.1533, 0.153], ["H", "2i", 0.244, 0.3864, 0.7547], ["H", "2i", 0.3058, 0.3386, 0.4058], ["H", "2i", 0.3279, 0.5171, 0.0258], ["H", "2i", 0.518, 0.3442, 0.9155], ["O", "2i", 0.0859, 0.4077, 0.6105], ["O", "2i", 0.2715, 0.8722, 0.2127], ["O", "2i", 0.4907, 0.1588, 0.7018], ["Br", "2i", 0.2769, 0.6818, 0.5177], ["Br", "2i", 0.4388, 0.8245, 0.7968]], "relaxed_in": "r²SCAN+rVV10", "starting_structure": "a measured one from the Crystallography Open Database"}, "ground_state": {"method": "r²SCAN+rVV10", "program": "dft", "energy_above_hull_meV_per_atom": 283, "magnetic_order": "none"}, "notes_on_the_results": {"notes": ["Every transition is moved up by 0.70 eV, which makes the least direct gap 3.42 eV, as in HSE06. The band gap in HSE06 is 3.40 eV, and without phonons nothing is absorbed between the two.", "The transition across r²SCAN+rVV10's least direct gap, at a point near k = (0.3, −0.13, 0.05), is allowed: its Kane energy 2|p|²/m is 1.43 eV, as a mean over polarisations.", "Some polarisation reaches 1 per μm at 3.42 eV, and at 3.91 eV all of them do, a spread of 0.48 eV. The first polarisation lies at 57° from a and the last at 23° from c, 88° apart.", "Up to 10 eV, the mean ε₂, smoothed by 0.1 eV, has 6 peaks, of which the lowest in energy and the most prominent are 4.4 at 3.5 eV, 4.4 at 4.3 eV, 4.5 at 5.8 eV and 1.7 at 8.8 eV.", "The remaining notes are on the crystal's structure and ground state.", "Its volume ends 6% smaller than in the measured structure from which it began. The calculation leaves out thermal and zero-point expansion."]}, "run_times": {"this_property": ["HSE06 single point with band energies (62 atoms, 12 k-points, bands at 8 k-points): 68 s on 32 vCPUs (Intel Xeon).", "r²SCAN+rVV10 single point with independent-particle optics (62 atoms, 36 k-points, 271 bands, k·p interpolation between the k-points): 83 s on 16 vCPUs (Intel Xeon).", "r²SCAN+rVV10 single point with independent-particle optics (62 atoms, 36 k-points, 1 k-point for the optics, 91 empty bands): 54 s on 16 vCPUs (Intel Xeon).", "Together these used 73 vCPU-minutes."]}}